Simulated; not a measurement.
{"formula": "Cs3YAc2S6", "space_group": "C2/m", "property": "Bader charges", "method": {"name": "r²SCAN+rVV10, with Bader's analysis of the density", "program": "our DFT code", "known_error": "In our tests on over 100 crystals, our DFT code's and VASP's mean charges of an element differed by 0.01 e in the median, and by about 0.3 e at most, in perchlorates, where our DFT code's match a calculation with all the electrons."}, "notes": ["A Bader charge is not an oxidation state: in a salt it's usually smaller, and in an alloy it also counts how the atoms share the space.", "Our own script averages the atoms' charges, and gives any maximum of the density on a bond between two like atoms of a non-metal or metalloid to those atoms.", "The values leave out spin–orbit coupling.", "The remaining notes are on the crystal's structure and ground state.", "The gap in r²SCAN+rVV10 is typically 20 to 30% too narrow, by our tests."], "structure": {"cell": {"a": 7.489, "b": 12.966, "c": 8.43, "beta": 107.23}, "sites": [["Cs", "2a", 0, 0, 0], ["Cs", "4g", 0, 0.3312, 0], ["Y", "2d", 0, 0.5, 0.5], ["Ac", "4h", 0, 0.1665, 0.5], ["S", "4i", 0.2502, 0, 0.6912], ["S", "8j", 0.2201, 0.3432, 0.6899]], "relaxed_in": "r²SCAN+rVV10", "starting_structure": "a calculated one from the Alexandria database"}, "values": {"mean_charges_e": {"Cs": 0.79, "Y": 2.05, "Ac": 2.06, "S": -1.42}, "mean_basin_volumes_Å3": {"Cs": 37.9, "Y": 15.1, "Ac": 25.2, "S": 35.3}}, "ground_state": {"method": "r²SCAN+rVV10", "program": "our DFT code", "energy_above_hull_meV_per_atom": 16, "magnetic_order": "none"}, "run_times": {"this_property": ["Our DFT code, r²SCAN+rVV10 single point with Bader charges (12 atoms, 100 k-points): 20 s on 16 vCPUs (Intel Xeon)."]}}